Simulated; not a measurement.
{"formula": "Yb2MgSe4", "space_group": "Fd-3m", "property": "relaxed structure and formation energy", "method": {"name": "r²SCAN+rVV10", "program": "our DFT code", "known_error": "On compounds with a large volume per atom in our tests, it missed measured formation enthalpies by 0.06 eV per atom and volumes by 1.7% on average. Its competing phases and elements may have used any of our builds. Put on one zero, their energies agreed within 0.13 meV per atom in nine of ten, but about one magnetic run in fifty ended in another state."}, "notes": ["A learned potential took the relaxation's first steps, and DFT finished it. No distortion of lower symmetry was looked for, except any that an order of spins or orbitals brings, so the crystal may be unstable against one.", "The values with spin–orbit coupling rest on a further run, with no atom moved and the spins started along c. All the others leave it out. In our tests on six compounds, our DFT code and VASP differed by 0.01 eV per atom on average in the coupling's effect on the formation energy.", "The hull is built from a list of measured and predicted phases of these elements, in the same method. Most of those were relaxed by a learned potential and then loosely by DFT, which in a few left the potential's cell as it was.", "The formation energy is relative to fcc Yb, hcp Mg and trigonal Se.", "r²SCAN binds trivalent Yb too weakly, by about 0.6 eV for each Yb atom beyond its usual error, and divalent YbCl₂ by 0.4, in our tests against measurement. It also puts Yb's filled 4f levels too high, which narrows the gap of a compound of divalent Yb or closes it.", "r²SCAN+rVV10 can give a metal moments that are too large, or that the real one lacks, and can choose the wrong order."], "caution": "Some of these results are doubtful; see the notes after them.", "values": {"formation_energy_eV_per_atom": -1.731, "energy_above_hull_meV_per_atom": 77, "cohesive_energy_eV_per_atom": 4.17, "band_gap_eV": 0.0, "states_at_fermi_level_per_eV_per_atom": 0.32, "unenhanced_sommerfeld_coefficient_mJ_per_K2_per_mol_of_atoms": 0.75, "density_g_per_cm3": 6.03, "volume_Å3_per_atom": 27.0, "magnetic_order": "antiferromagnetic", "kind_of_order_is_decided_in_this_method": true, "net_moment_μB_per_formula_unit": 0.0, "formation_energy_with_spin_orbit_eV_per_atom": -1.755, "band_gap_with_spin_orbit_eV": 0.0, "states_at_fermi_level_with_spin_orbit_per_eV_per_atom": 0.51, "dimensions_of_bonding": 3, "is_polar": false, "nearest_neighbours_Å": {"Mg–Se": 2.57, "Yb–Se": 2.82}, "neighbours": {"Yb": "6 Se at 2.82 Å [YbSe₆ octahedron]", "Mg": "4 Se at 2.57 Å [MgSe₄ tetrahedron]", "Se": "1 Mg at 2.57 Å and 3 Yb at 2.82 Å"}, "lowest_mixture_of_other_formulas": [{"formula": "Yb3Se4", "space_group": "C2/m", "share_of_atoms": 0.667, "formation_energy_eV_per_atom": -2.077, "structure_is_by_analogy": true}, {"formula": "MgSe", "space_group": "Fm-3m", "share_of_atoms": 0.191, "formation_energy_eV_per_atom": -1.473, "structure_is_from": "the Materials Project"}, {"formula": "MgSe2", "space_group": "Pa-3", "share_of_atoms": 0.143, "formation_energy_eV_per_atom": -1.004, "structure_is_from": "the Materials Project"}], "energy_above_that_mixture_meV_per_atom": 77}, "structure": {"origin_choice": 2, "cell": {"a": 11.477}, "sites": [["Yb", "16c", 0, 0, 0], ["Mg", "8b", 0.375, 0.375, 0.375], ["Se", "32e", 0.2458, 0.2458, 0.2458]], "relaxed_in": "r²SCAN+rVV10", "before_relaxation": {"source": "a calculated one from the Materials Project", "space_group": "Fd-3m", "origin_choice": 2, "cell": {"a": 11.755}, "sites": [["Yb", "16c", 0, 0, 0], ["Mg", "8b", 0.375, 0.375, 0.375], ["Se", "32e", 0.2478, 0.2478, 0.2478]]}}, "measured": ["The measured magnetic order is antiferromagnetic, by susceptibility and specific heat, on a polycrystal (from the report “Geometrically Frustrated Magnetism in the Heisenberg Pyrochlore Antiferromagnets AYb2X4 (A = Cd and Mg, X = S and Se)”).", "A real order can be non-collinear, or repeat over a longer distance than any of the few arrangements that are calculated."], "notes_on_the_results": {"notes": ["The states at the Fermi level are averaged over about 0.1 eV. Its bands overlap so little that this average may be what gives it most of them, so they and the Sommerfeld coefficient are only rough.", "Through its 6 Se, Yb shares edges with 6 Yb, and corners with 6 Mg. Through its 4 Se, Mg shares corners with 12 Yb.", "Learned potentials relaxed some other structures of this formula and put them higher, and DFT didn't calculate them. The nearest is in space group Pnma, and is estimated to lie about 85 meV per atom higher.", "The relaxed crystal is itself among the listed phases, one from the Materials Project, and the Materials Project or the COD lists a sample in its space group.", "Any gap is under 0.05 eV, as the valence and conduction bands touch or nearly do. They are at most 0.02 eV apart.", "Spin–orbit coupling's change in the states at the Fermi level is so large that it may come from a sharp peak in the density of states, and is then unreliable.", "With an open 4f shell on Yb, the crystal may really have a gap: in our tests r²SCAN left none in NaYbS₂, to which HSE06 gave 2.2 eV."]}, "run_times": {"relaxation_and_ground_state": ["Our DFT code, r²SCAN+rVV10 single point, 11 runs (14 atoms): from 12 s (5×5×5 k-mesh, light settings) to 24 s (3×3×3 k-mesh, spin-polarised, light settings) on 4 vCPUs (AMD EPYC), summing to 3.3 min.", "Our DFT code, r²SCAN+rVV10 single point, 6 runs (spin-polarised): from 9 s (14 atoms, 5×5×5 k-mesh, light settings) to 57 s (28 atoms, 108 k-points) on 16 vCPUs (AMD EPYC), summing to 2.5 min.", "Our DFT code, r²SCAN+rVV10 relaxation (14 atoms, 5×5×5 k-mesh, spin-polarised, 5 steps): 20 s on 16 vCPUs (AMD EPYC).", "Our DFT code, r²SCAN+rVV10 single point, 2 runs (14 atoms, 3×3×3 k-mesh, spin-polarised, light settings): 50 s to 4.2 min each on 4 vCPUs (AMD EPYC).", "Our DFT code, r²SCAN+rVV10 single point with band energies (28 atoms, 108 k-points, bands at 39 k-points, spin-polarised): 2.2 min on 16 vCPUs (AMD EPYC).", "Our DFT code, r²SCAN+rVV10 single point with density of states (28 atoms, 32 k-points, 256-point k-mesh for the density of states, spin-polarised): 3.5 min on 16 vCPUs (AMD EPYC).", "Our DFT code, r²SCAN+rVV10+SOC single point with density of states (28 atoms, 32 k-points, 256-point k-mesh for the density of states): 55 min on 16 vCPUs (AMD EPYC).", "Together these used 18 vCPU-hours."]}}